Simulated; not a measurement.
{"conductor": "Nb3Al (A15)", "space_group": "Pm-3n (223)", "shape": "a free-standing (100) film with both faces ending in Al and Nb", "atoms_in_the_bare_cut's_repeat": "Al3Nb8", "nominal_thickness_nm_at_r²SCAN's_lattice": 0.72, "series": ["The (100) films of Nb3Al (A15) with both faces ending in Al and Nb", "Conductors' bare films of about 0.7 nm in thickness"], "about": "The ballistic conductance counts the channels that are open along the current, with the atoms at rest. It's the most that this perfect periodic structure could pass, with ideal contacts, and isn't a resistivity: a real line conducts far less once it's longer than a mean free path, and roughness can scatter its surface's states most.", "method": "Plane-wave PAW DFT in VASP, in r²SCAN, PBEsol, RPBE and PBEsol+SOC, at 450 eV, with the datasets Al and Nb_pv, about 15 Å of vacuum and no dipole correction. The structure is r²SCAN's, and in PBEsol and RPBE it's scaled evenly to that method's own bulk volume, without being relaxed again. PBEsol+SOC adds spin–orbit coupling to PBEsol's converged potential, without further self-consistency. The self-consistent run, which gives the work function, has a Gaussian smearing of 0.06 eV, and k-points that span 60 Å or more. In its fixed potential we took the bands and their slopes at 81 k-points in r²SCAN. Our own script then continued each level linearly across its cell of that mesh, found the chemical potential at 300 K, and averaged the number of open channels over the electrons' energies. The bulk's values are calculated likewise, along the same direction. The nominal thickness is that of a layer that holds the conductor's atoms at the bulk's mean volume for an atom. The excess energy is at 0 K, over as much of the bulk crystal as its atoms make, with the rest as Al metal. That is a lower bound, as the conductor may form a richer compound before it can stand beside that element. 1 fΩ m² is 10⁻¹⁵ Ω m², and one quantum is 77.5 µS.", "structure_found_by": "It's a flat cut through the crystal. It keeps r²SCAN's bulk lattice along its plane, in the shortest repeat. PBEsol relaxed all its atoms, both as cut and from a shaken start with no symmetry. The shaken one ended no lower, to within 5 meV, so r²SCAN then relaxed the other. Longer repeats and other packings weren't searched, so it needn't be the lowest form, and a real film might reconstruct or break up. r²SCAN's relaxation has 0.1 eV of smearing, and k-points that span 40 Å or more. With those it also tried a start with parallel moments and one with mixed signs. The cell is 0.017 eV lower with moments, so it was relaxed again with them, and the other methods start from those. Each method's final run also started from larger moments, whose state is taken, with no further relaxation, if it's over 3 meV lower. Another magnetic order may be lower still.", "tests": "Our sums gave free electrons' exact conductance within 1% in one, two and three dimensions, but they can miscount at a node or a small gap, usually upwards, unless the mesh there is very fine. Several metals' bulk conductances are within about 1% of those that a second code, our DFT code, gave by another method, and CoSi's and CuAl2's within 3%. A finer mesh moved most tested bulks' by at most about 1%. In seven films, of Cu, Ru, Mo, NiAl, MoP, CoSi and NbAs, a cutoff of 600 eV, 5 Å more vacuum, denser k-points or a finer mesh for the bands moved r²SCAN's conductance by at most 1.1%, its excess energy by 0.4% and its work function by 0.03 eV (0.7%). ", "lab_check": "The conductance hasn't been checked against measurements. The work functions missed our check, on 24 clean faces of ten elements, in films of 1.5 nm or more, against Derry, Kern and Worth's recommended values (as arXiv:1902.07811 quotes them). On average r²SCAN's were 0.28 eV (5.9%) off, PBEsol's 0.20 eV (4.2%) and RPBE's 0.41 eV (8.7%), mostly too low, where our mark was 5%. Their changes between faces were 38 to 43% off, against a mark of 35%, though about 89% had the right sign.", "doubts": ["Some of these results are doubtful; see the notes after them."], "results": {"r²SCAN": {"ballistic_conductance_along": {"[010]": {"in_quanta_of_2e2_over_h_per_nm_of_width": 5.71, "per_area_of_the_cross_section_per_fOhm_m2": 0.619, "the_bulk's_per_fOhm_m2": 0.964, "over_the_bulk's": 0.642, "quanta_with_the_chemical_potential_shifted_by_eV": {"-0.2": 6.95, "-0.1": 6.87, "+0.1": 3.65, "+0.2": 3.07}, "percent_in_the_up_spin": 43}, "[001]": {"in_quanta_of_2e2_over_h_per_nm_of_width": 4.55, "per_area_of_the_cross_section_per_fOhm_m2": 0.492, "the_bulk's_per_fOhm_m2": 0.964, "over_the_bulk's": 0.511, "quanta_with_the_chemical_potential_shifted_by_eV": {"-0.2": 5.75, "-0.1": 5.94, "+0.1": 3.3, "+0.2": 3.47}, "percent_in_the_up_spin": 45}}, "density_of_states_at_the_chemical_potential_per_eV_and_atom_of_the_conductor": 0.872, "the_bulk's_density_of_states": 1.75, "work_function_eV": 4.2, "excess_energy_eV_per_atom": 0.606, "excess_energy_per_nominal_surface_J_m2": 1.97, "moments_in_the_atoms'_spheres_muB": {"least": -0.03, "most": 0.11, "sum": 0.38}}, "PBEsol": {"lengths_scaled_by": 0.9917, "ballistic_conductance_along": {"[010]": {"in_quanta_of_2e2_over_h_per_nm_of_width": 5.79, "per_area_of_the_cross_section_per_fOhm_m2": 0.632, "the_bulk's_per_fOhm_m2": 0.967, "over_the_bulk's": 0.654, "quanta_with_the_chemical_potential_shifted_by_eV": {"-0.2": 7.44, "-0.1": 7.26, "+0.1": 3.71, "+0.2": 3.2}}, "[001]": {"in_quanta_of_2e2_over_h_per_nm_of_width": 5.2, "per_area_of_the_cross_section_per_fOhm_m2": 0.568, "the_bulk's_per_fOhm_m2": 0.967, "over_the_bulk's": 0.587, "quanta_with_the_chemical_potential_shifted_by_eV": {"-0.2": 6.15, "-0.1": 6.4, "+0.1": 3.54, "+0.2": 4.23}}}, "density_of_states_at_the_chemical_potential_per_eV_and_atom_of_the_conductor": 1.06, "the_bulk's_density_of_states": 1.7, "work_function_eV": 4.27, "excess_energy_eV_per_atom": 0.63, "excess_energy_per_nominal_surface_J_m2": 2.08, "moments_in_the_atoms'_spheres_muB": "none"}, "RPBE": {"lengths_scaled_by": 1.0073, "ballistic_conductance_along": {"[010]": {"in_quanta_of_2e2_over_h_per_nm_of_width": 5.95, "per_area_of_the_cross_section_per_fOhm_m2": 0.639, "the_bulk's_per_fOhm_m2": 0.961, "over_the_bulk's": 0.666, "quanta_with_the_chemical_potential_shifted_by_eV": {"-0.2": 7.11, "-0.1": 7.18, "+0.1": 3.57, "+0.2": 3.21}}, "[001]": {"in_quanta_of_2e2_over_h_per_nm_of_width": 5.42, "per_area_of_the_cross_section_per_fOhm_m2": 0.583, "the_bulk's_per_fOhm_m2": 0.961, "over_the_bulk's": 0.607, "quanta_with_the_chemical_potential_shifted_by_eV": {"-0.2": 5.66, "-0.1": 6.26, "+0.1": 3.04, "+0.2": 3.75}}}, "density_of_states_at_the_chemical_potential_per_eV_and_atom_of_the_conductor": 1.15, "the_bulk's_density_of_states": 1.91, "work_function_eV": 4.05, "excess_energy_eV_per_atom": 0.539, "excess_energy_per_nominal_surface_J_m2": 1.73, "moments_in_the_atoms'_spheres_muB": "none"}, "PBEsol+SOC": {"lengths_scaled_by": 0.9917, "ballistic_conductance_along": {"[010]": {"in_quanta_of_2e2_over_h_per_nm_of_width": 5.49, "per_area_of_the_cross_section_per_fOhm_m2": 0.599, "the_bulk's_per_fOhm_m2": 0.904, "over_the_bulk's": 0.662, "quanta_with_the_chemical_potential_shifted_by_eV": {"-0.2": 6.88, "-0.1": 6.96, "+0.1": 3.59, "+0.2": 2.99}}, "[001]": {"in_quanta_of_2e2_over_h_per_nm_of_width": 5.08, "per_area_of_the_cross_section_per_fOhm_m2": 0.555, "the_bulk's_per_fOhm_m2": 0.904, "over_the_bulk's": 0.614, "quanta_with_the_chemical_potential_shifted_by_eV": {"-0.2": 5.91, "-0.1": 6.16, "+0.1": 3.42, "+0.2": 3.99}}}, "density_of_states_at_the_chemical_potential_per_eV_and_atom_of_the_conductor": 1.05, "the_bulk's_density_of_states": 1.67}}, "agreement_on_the_conductance_per_area": {"[010]": {"range_across_methods_as_percent_of_their_mean": 7, "it_is": "below the bulk's in every method"}, "[001]": {"range_across_methods_as_percent_of_their_mean": 16, "it_is": "below the bulk's in every method"}}, "inside_the_film": {"about": "In r²SCAN. The shares of the conductance along [010] weigh each state by its projections on the atoms' spheres, which favour d orbitals.", "layers": 5, "spacings_of_the_top_layers_in_the_bulk_and_here_A": [[1.301, 1.055], [1.301, 1.432], [1.301, 1.432]], "percent_of_the_conductance_by_layer_from_the_top": [["AlNb2", 24.2], ["Nb", 15.4], ["AlNb2", 20.9], ["Nb", 15.4], ["AlNb2", 24.2]]}, "structure_in_r²SCAN": {"repeat_A": [[5.2049, 0.0, 0.0], [0.0, 5.2049, 0.0]], "currents'_directions": {"[010]": [1.0, 0.0, 0.0], "[001]": [0.0, 1.0, 0.0]}, "atoms_A": [["Nb", 2.602, 3.878, 7.646], ["Nb", 2.602, 1.327, 7.646], ["Al", 0.0, 0.0, 7.544], ["Nb", 0.0, 2.602, 8.668], ["Nb", 1.304, 0.0, 10.1], ["Nb", 3.901, 0.0, 10.1], ["Al", 2.602, 2.602, 10.1], ["Nb", 0.0, 2.602, 11.532], ["Nb", 2.602, 3.878, 12.554], ["Nb", 2.602, 1.327, 12.554], ["Al", 0.0, 0.0, 12.656]], "their_moments_muB": [0.13, 0.13, 0.0, -0.01, -0.03, -0.03, 0.0, -0.01, 0.13, 0.13, 0.0]}, "notes_on_the_results": {"doubts": ["It has moments in r²SCAN, unlike the bulk in these runs. r²SCAN tends to overestimate a metal's moments, so they may be too large or spurious.", "The methods differ by over half on the largest moment, which is part of their spread."]}, "run_times": ["r²SCAN relaxation of a bulk crystal, in VASP, 4 runs (1 to 8 atoms): 12 to 96 s each on 16 vCPUs (AMD EPYC).", "r²SCAN bands of a bulk crystal, in VASP (8 atoms): 322 s on 32 vCPUs (AMD EPYC).", "PBEsol relaxation of a bulk crystal, in VASP, 4 runs (1 to 8 atoms): 6 to 52 s each on 16 vCPUs (AMD EPYC).", "PBEsol bands of a bulk crystal, in VASP (8 atoms): 122 s on 32 vCPUs (Intel Xeon).", "RPBE relaxation of a bulk crystal, in VASP, 4 runs (1 to 8 atoms): 6 to 53 s each on 16 vCPUs (AMD EPYC).", "RPBE bands of a bulk crystal, in VASP (8 atoms): 113 s on 32 vCPUs (AMD EPYC).", "PBEsol bands with spin–orbit coupling of a bulk crystal, in VASP (8 atoms): 656 s on 32 vCPUs (AMD EPYC).", "PBEsol relaxation of a film, in VASP, 2 runs (11 atoms): 297 to 416 s each on 16 vCPUs (AMD EPYC).", "r²SCAN relaxation of a film, in VASP, 2 runs (11 atoms): 564 to 771 s each on 16 vCPUs (AMD EPYC).", "r²SCAN single point of a film, in VASP, 3 runs (11 atoms): 816 to 1,127 s each on 16 vCPUs (AMD EPYC).", "r²SCAN bands of a film, in VASP (11 atoms): 2,926 s on 16 vCPUs (Intel Xeon).", "r²SCAN single point of a bulk crystal, in VASP, 2 runs (1 to 8 atoms): 20 to 197 s each on 16 vCPUs (AMD EPYC).", "PBEsol bands of a film, in VASP (11 atoms): 1,271 s on 16 vCPUs (AMD EPYC).", "PBEsol single point of a film, in VASP (11 atoms): 528 s on 16 vCPUs (Intel Xeon).", "PBEsol single point of a bulk crystal, in VASP, 2 runs (1 to 8 atoms): 5 to 129 s each on 16 vCPUs (AMD EPYC).", "RPBE bands of a film, in VASP (11 atoms): 1,367 s on 16 vCPUs (AMD EPYC).", "RPBE single point of a film, in VASP (11 atoms): 521 s on 16 vCPUs (AMD EPYC).", "RPBE single point of a bulk crystal, in VASP, 2 runs (1 to 8 atoms): 37 to 91 s each on 16 vCPUs (AMD EPYC).", "PBEsol bands with spin–orbit coupling of a film, in VASP (11 atoms): 1,791 s on 16 vCPUs (AMD EPYC)."]}